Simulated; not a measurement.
{"property": "adsorption energy", "adsorbate": "CO2", "adsorbate_name": "carbon dioxide", "adsorbate_formula": "CO2", "surface": "Ru(0001), with a full layer of H in fcc hollows", "series": ["Adsorption of oxidants on Ru(0001), with a full layer of H in fcc hollows, changing the oxidant", "Adsorption of CO2 on Ru(0001), changing how the surface is ended"], "definition": "The energy of the slab with one adsorbate, less those of the relaxed clean slab and the free adsorbate, so that a negative one means binding. It has no zero-point, thermal or spin–orbit term.", "method": "Plane-wave PAW DFT, with a dipole correction and Gaussian smearing of 0.2 eV, extrapolated to none. r²SCAN+rVV10 relaxed the slabs at a cutoff of 570 eV with a shifted 2×2 mesh, and their energies are single points with a shifted 3×3 mesh. rev-vdW-DF2 and vdW-DF2 each relaxed the lowest structure and its references again, with no search of its own (so a looser form may be lower in it) and with the slab scaled to its own lattice, at 510 eV (570 for vdW-DF2). The free adsorbate is in a box, at Γ with 0.01 eV of smearing. The DFT code's cutoffs are the middle of a smooth edge, and its single points have its search for lower electronic states. The slab's runs have no spin.", "slab": "The slab was cut from the bulk crystal, with 4 atomic layers. The lowest 2 are held at the bulk's places. Its cell has 64 Ru and 16 H, and one adsorbate on one side, which is 0.99 per nm².", "search": "The learned potential PET-MAD with D3 and another learned potential proposed poses from 208 starts and 24 further moves. DFT took a few steps in 10 trials, and went on to relax 4. The search was for the whole molecule, and didn't look for its reactions, whose products may lie much lower. Starts were put in contact, so a barrier may lie between the gas and a structure here.", "known_errors": "This sort of face wasn't checked against measurements. On others r²SCAN+rVV10 mostly bound small adsorbates too strongly, with mean errors of 23% for atoms, radicals and CO on bare metals, 31% for other molecules there and 41% on bare conducting compounds. Against the RPA on its own structures, on Cu, Ru, Mo and TiN, r²SCAN+rVV10 bound molecules more strongly by 0.42 eV on average (44%, in 38 cases), and atoms and radicals by 0.45 eV (12%, in 17). rev-vdW-DF2 did so by 21% and 13%. In 70 random cases, two searches that were at least as thorough as this one differed by over 0.05 eV in five (by up to 1.2 eV, or about 50%), and in a sixth only one of them found a minimum with the molecule whole. So a lower structure is missed in a few per cent or more. In 25 cases, 1.3 to 2 times the area moved the energy by 0.02 eV on average (1%), and 0.19 at most. On ten metallic faces two more held layers moved CO's and O's energies by 0.06 eV on average (2%), and by 0.13 at most.", "adsorption_energy_eV": {"r²SCAN+rVV10": -0.2, "rev-vdW-DF2": -0.15, "vdW-DF2": -0.16}, "agreement": "The 3 functionals agree on the sign. They span 0.05 eV, or 25% of r²SCAN+rVV10's value.", "in_r²SCAN+rVV10": {"geometry": {"about": "A bond here is a distance within 0.4 Å of the sum of two covalent radii, or 0.3 Å with H.", "binding": "No atom of it is within bonding distance of the surface, and it has no ordinary hydrogen bond.", "pair_that_comes_nearest_to_a_bond_ang": {"adsorbate O to surface Ru": 3.69}, "height_of_its_lowest_O_over_the_outermost_Ru_ang": 3.67, "its_most_changed_bonds_free_and_adsorbed_ang": {"C–O": [[1.16, 1.161], [1.16, 1.161]]}, "largest_move_in_the_slab_but_for_H_ang": {"Ru": 0.0}, "shortest_distance_to_its_periodic_images_ang": 8.47}, "parts_of_the_energy_eV": {"straining_the_slab": 0.0, "straining_the_adsorbate": 0.0, "joining_the_two_in_those_shapes": -0.2}, "rVV10's_term_within_the_whole_eV": -0.14, "bader_charges_e": {"net_on_the_adsorbate's_atoms": -0.02}, "dipole_of_the_free_adsorbate_debye": 0.0, "work_function_clean_and_covered_eV": [5.08, 5.04], "d_band_centre_of_the_clean_site_from_the_fermi_level_eV": {"Ru": -1.82}, "vibrations": {"about": "Harmonic and unscaled. The slab is fixed. Modes against the surface are rough, and those under 100 cm⁻¹ aren't listed.", "free_per_cm": [2416, 1361, 668, 668], "adsorbed_per_cm": [2401, 1358, 660, 654], "change_of_zero_point_energy_on_adsorption_eV": 0.01}, "structure": {"about": "In Å, from the slab's nearest atom, with z along the outward normal.", "cell_ang": [[10.788, 0.0, 0.0], [-5.394, 9.343, 0.0], [0.0, 0.0, 24.0]], "adsorbate": ["O 0.38 -1.54 2.65", "C 0.95 -0.52 2.64", "O 1.51 0.49 2.64"], "nearest_atoms_of_the_slab": ["H 0.00 0.00 0.00", "H 1.37 -2.34 0.00", "H 2.71 -0.01 0.00", "H 1.36 2.33 0.01", "H -1.34 -2.34 0.01", "Ru 1.35 0.78 -1.03", "Ru 0.00 -1.56 -1.03", "H 4.05 2.33 0.01", "H 0.01 -4.67 0.01", "Ru 2.70 -1.56 -1.03"]}}, "as_the_other_functionals_relaxed_it": {"rev-vdW-DF2": {"lattice_longer_by_percent": 0.5, "distance_from_its_O_to_Ru_ang": 3.81}, "vdW-DF2": {"lattice_longer_by_percent": 3.6, "distance_from_its_O_to_Ru_ang": 3.85}}, "orbital_levels_from_the_vacuum_eV": {"about": "An empty level within 1.2 eV of the vacuum is left out.", "r²SCAN+rVV10": {"free_adsorbate": {"highest_filled": -9.39}}}, "runs_below": "They are those on the slab with its adsorbate, and any that ran out of memory. The references' had like inputs, and are left out with their warnings. The first steps were stopped after six on purpose, which the DFT code can call a failure.", "run_times": ["relaxations with a learned potential, and not DFT (83 atoms): 19 s on one shared H100.", "search for poses with the learned potential PET-MAD-S 1.6.0 and D3 (83 atoms): 668 s on 16 vCPUs (AMD EPYC).", "r²SCAN+rVV10 first steps from several poses in the DFT code, 3 runs (83 atoms): 553 to 732 s each on 8 vCPUs (AMD EPYC, Intel Xeon).", "r²SCAN+rVV10 relaxation, 3 runs (83 atoms): 69 to 756 s each on 8 vCPUs (AMD EPYC, Intel Xeon).", "r²SCAN+rVV10 forces at displaced structures, for vibrations, in the DFT code (83 atoms): 1,860 s on 8 vCPUs (Intel Xeon).", "r²SCAN+rVV10 single point, 3 runs (83 atoms): 349 to 1,138 s each on 8 vCPUs (AMD EPYC, Intel Xeon).", "rev-vdW-DF2 relaxation (83 atoms): 470 s on 8 vCPUs (Intel Xeon).", "rev-vdW-DF2 single point (83 atoms): 97 s on 8 vCPUs (AMD EPYC).", "vdW-DF2 relaxation (83 atoms): 479 s on 8 vCPUs (AMD EPYC).", "vdW-DF2 single point (83 atoms): 280 s on 8 vCPUs (Intel Xeon)."]}